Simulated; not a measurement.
{"formula": "RhAgZn2", "space_group": "P4/mmm", "property": "Bader charges", "method": {"name": "r²SCAN, with Bader's analysis of the density", "program": "our DFT code", "known_error": "In our tests on over 100 crystals, our DFT code's and VASP's mean charges of an element differed by 0.01 e in the median, and by about 0.3 e at most, in perchlorates, where our DFT code's match a calculation with all the electrons."}, "notes": ["A Bader charge is not an oxidation state: in a salt it's usually smaller, and in an alloy it also counts how the atoms share the space.", "Our own script averages the atoms' charges, and gives any maximum of the density on a bond between two like atoms of a non-metal or metalloid to those atoms.", "Electrons between the atoms, as in an electride, count as an atom's unless the density has a maximum there."], "values": {"mean_charges_e": {"Rh": -0.58, "Ag": -0.21, "Zn": 0.39}, "mean_basin_volumes_Å3": {"Rh": 16.7, "Ag": 17.4, "Zn": 11.7}}, "structure": {"cell": {"a": 3.014, "c": 6.335}, "sites": [["Rh", "1a", 0, 0, 0], ["Ag", "1b", 0, 0, 0.5], ["Zn", "2h", 0.5, 0.5, 0.227]], "relaxed_in": "r²SCAN", "starting_structure": "a calculated one from the Alexandria database"}, "ground_state": {"method": "r²SCAN", "program": "our DFT code", "energy_above_hull_meV_per_atom": 36, "magnetic_order": "none"}, "run_times": {"this_property": ["Our DFT code, r²SCAN single point with Bader charges (4 atoms, 3,584 k-points): 16 s on 4 vCPUs (AMD EPYC)."]}}